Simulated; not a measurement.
{"formula": "Al2WO6", "space_group": "P-31m", "property": "surface energy and band edges", "of": {"face": "(1 1 -2 0)", "termination": "3 O, with Al2W at 0.79 Å beneath it as cut"}, "method": {"name": "r²SCAN on a slab, with HSE06 for the band edges that are marked so", "program": "dft", "known_error": "In our tests on ten faces, ionisation energies were on average 0.4 eV off in HSE06 and 0.8 in r²SCAN, and up to 1.1 and 1.7 too low (MgO), and seven faces' affinities 0.3 and 0.4 eV off on average, and up to 0.9 and 1.2; the surface energy is untested."}, "notes": ["The band edges are the crystal's own, and leave out the face's states in the gap.", "The cut breaks 11.4 Al–O (1.89 Å) and 5.7 W–O (1.93 Å) bonds per nm², for the two new faces together.", "The slab is bare and stoichiometric. A learned potential (PET-OMat) chose its cut and starting positions, from which r²SCAN relaxed it, with its middle held. A reconstruction may have been missed.", "The values leave out spin–orbit coupling.", "The remaining notes are on the crystal's structure and ground state.", "The gap in r²SCAN is typically 20 to 30% too narrow, by our tests."], "structure": {"cell": {"a": 4.755, "c": 4.274}, "sites": [["Al", "2c", "1/3", "2/3", 0], ["W", "1b", 0, 0, 0.5], ["O", "6k", 0.331, 0, 0.2405]], "relaxed_in": "r²SCAN", "starting_structure": "a calculated one, made by putting other elements into a structure from the Materials Project or the Crystallography Open Database and relaxing it with the learned potential PET-OMat", "slab": {"atoms": 72, "thickness_A": 19.0, "surface_cell": {"a": 4.27, "b": 8.24, "gamma": 90.0}}}, "values": {"surface_energy_J_per_m2": 1.47, "ionisation_energy_eV": 8.05, "electron_affinity_eV": 5.23, "ionisation_energy_hse06_eV": 8.78, "electron_affinity_hse06_eV": 4.98, "gap_at_face_eV": 2.43, "filled_surface_states_above_valence_top_eV": 0.39, "tensile_surface_stress_averaged_over_directions_N_per_m": -0.4, "outer_atoms_move_out_from_slab_middle_A": {"O": {"least": 0.02, "greatest": 0.18}}}, "ground_state": {"method": "r²SCAN", "program": "dft", "energy_above_hull_meV_per_atom": 35, "magnetic_order": "none"}, "notes_on_the_results": {"notes": ["The remaining notes are on the crystal's structure and ground state.", "Another structure of this formula, one from Alexandria in space group P4_2/mnm, lies 22 meV per atom below the crystal."]}, "run_times": {"this_property": ["The learned potential PET-OMat, first guess at the structure, which DFT may not use (9 atoms): 9 s on 4 vCPUs (Intel Xeon).", "The learned potential PET-OMat, screening and relaxations of candidate slabs, 3 runs (at most 128 atoms): from 63 s (1 face) to 12 min (12 faces) on 16 vCPUs, summing to 14 min.", "r²SCAN relaxation in a fixed cell (45 atoms, 8 k-points, cell with vacuum, 8 steps): 32 s on 4 vCPUs (AMD EPYC 9R45).", "r²SCAN relaxation in a fixed cell, 5 runs (cell with vacuum): from 9 s (27 atoms, 16 k-points, 6 steps) to 34 s (72 atoms, 8 k-points, 7 steps) on 16 vCPUs (Intel Xeon), summing to 89 s.", "r²SCAN single point, 9 runs: from 4 s (9 atoms, 150 k-points) to 39 s (45 atoms, 15 k-points, cell with vacuum) on 4 vCPUs, summing to 2.3 min.", "r²SCAN single point, 3 runs (cell with vacuum): from 10 s (45 atoms, 25 k-points) to 18 s (72 atoms, 15 k-points) on 16 vCPUs (Intel Xeon), summing to 43 s.", "r²SCAN single point with band energies, 3 runs (cell with vacuum): from 21 s (45 atoms, 25 k-points, bands at 14 k-points) to 30 s (72 atoms, 15 k-points, bands at 26 k-points) on 16 vCPUs (Intel Xeon), summing to 78 s.", "r²SCAN single point with band energies, 2 runs (9 atoms, bands at 1 k-point): 6 s (150 k-points) and 6 s (96 k-points) on 4 vCPUs (Intel Xeon).", "HSE06 single point with band energies (9 atoms, 150 k-points, bands at 3 k-points): 8 s on 16 vCPUs (Intel Xeon).", "HSE06 single point, 3 runs (cell with vacuum): from 9 s (27 atoms, 9 k-points) to 30 s (45 atoms, 6 k-points) on 16 vCPUs (Intel Xeon), summing to 56 s.", "Together these used 5.1 vCPU-hours.", "These runs were for 3 cuts of its faces together."]}}